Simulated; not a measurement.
{"material": "amorphous B₇₈H₁₂Si₁₀ at 2.146 g/cm³", "family": "covalent amorphous films", "design": {"base": "B", "second": "Si", "second_percent": 10, "third": "H", "third_percent": 12, "fourth": null, "fourth_percent": 0, "packing": 93}, "nominal_atomic_percent": {"B": 78.0, "H": 12.0, "Si": 10.0}, "method": "One cell of this glass, which learned potentials quenched from the melt and DFT then relaxed. One cell's values scatter about the glass's. Springs hindered gas molecules from forming while it was hot, and where there is Si they also hinder any O from bonding to C or H. The density is an input. So fast a quench leaves far more dangling bonds than a real film has, and the composition may really crystallise or unmix. VASP then calculated the cells in r²SCAN+rVV10 at one k-point, without spin. A cell counts as relaxed if no force is over 0.15 eV/Å. A learned potential proposes how the ions follow a strain or a field, and directions in which it slides are pinned. That can leave one cell's modulus a fifth too high. The moduli are Voigt's averages, an upper bound. Neighbours are counted within 0.4 Å of the sum of their covalent radii but not across four-membered rings, and their means are over the atoms other than hydrogen. The mean bond length averages each kind of bond's median, and leaves out bonds to hydrogen. The formation energy is from the elements' crystals and molecules, whose runs had their own cutoff and k-meshes, with no correction. The electrons' responses are plain r²SCAN's. The spectrum is of independent electrons on a finer mesh, with the empty bands raised by HSE06's shift. The index is at 633 nm, from ε∞ in a finite field, with that spectrum's dispersion. A defect's absorption can pull a cell's index below √ε∞.", "check_against_measurements": {"summary": "Against measurements on deposited films, at their measured densities, this method's mean error, and its root-mean-square error in a change, were: Young's modulus 15% high and 31% (9 cases, and 4 with no value); index 31% high and 76% (10 cases, and 7 with no value); dielectric constant κ 4% low and 23% (13 cases, and 1 with no value). Over amorphous materials of all sorts, they were 1% high and 2% for 50 bond lengths, and 1% high and 13% for 53 coordination numbers. The index did no better than predicting no change. No formation energy or thermal conductivity was compared.", "properties": {"Young's modulus": {"bar": "missed, with an error in a change of 31%, against a bar of 22% and 143% for predicting no change", "least_change_taken_as_resolved": "37%"}, "dielectric constant κ": {"bar": "missed, with an error in a change of 23%, against a bar of 15% and 40% for predicting no change", "least_change_taken_as_resolved": "27%"}, "mean bond length": {"bar": "missed, with an error in a change of 2.7% among films, against a bar of 2% and 22% for predicting no change", "least_change_taken_as_resolved": "4%"}, "mean coordination number": {"bar": "missed, with an error in a change of 13% (15% among films), against a bar of 10% and 69% for predicting no change", "least_change_taken_as_resolved": "17%"}}, "failed": {"refractive index": "an error in a change of 76%, against a bar of 3.5% and 18% for predicting no change"}}, "atoms_in_the_cell": {"B": 85, "H": 13, "Si": 11}, "density_g_per_cm3": 2.146, "youngs_modulus_gpa": 199.042, "mean_coordination": 5.719, "mean_bond_length_angstrom": 1.83, "formation_energy_ev_per_atom": 0.234, "pressure_gpa": -0.295, "bulk_modulus_gpa": 123.748, "shear_modulus_gpa": 80.785, "failures": [], "structure_from_the_learned_potential": {"cubic_cell_side_angstrom": 9.865, "positions_angstrom": {"B": [[4.041, 0.223, 4.499], [0.857, 6.388, 0.4], [8.389, 6.319, 3.092], [5.122, 0.199, 2.02], [2.604, 8.931, 5.271], [0.629, 2.768, 8.251], [2.587, 0.006, 0.965], [2.957, 1.512, 6.929], [2.038, 1.586, 0.924], [2.471, 7.142, 7.912], [0.237, 2.193, 3.471], [2.405, 7.04, 9.703], [1.24, 1.907, 6.677], [5.37, 9.76, 5.612], [0.353, 9.083, 2.96], [2.155, 8.694, 2.353], [8.177, 4.588, 5.08], [7.706, 3.517, 8.627], [7.026, 5.639, 4.848], [9.611, 3.674, 4.224], [8.541, 0.733, 7.363], [8.9, 1.958, 8.678], [3.848, 1.253, 1.317], [1.887, 4.937, 6.914], [2.595, 4.137, 9.149], [7.319, 7.182, 4.222], [3.569, 1.863, 4.178], [1.116, 6.456, 7.074], [8.216, 2.754, 0.355], [8.604, 6.32, 4.961], [1.598, 6.252, 4.886], [3.438, 7.8, 6.661], [1.422, 2.396, 2.327], [9.827, 0.739, 6.21], [3.584, 3.427, 5.089], [4.884, 8.381, 1.537], [4.276, 9.628, 0.523], [9.19, 3.977, 1.3], [3.406, 5.72, 9.067], [7.466, 3.645, 1.7], [6.518, 4.962, 0.992], [1.854, 1.419, 8.315], [0.395, 3.712, 2.603], [1.779, 9.713, 3.749], [3.643, 7.618, 2.512], [4.86, 8.897, 3.274], [7.671, 6.036, 0.141], [0.172, 7.051, 5.607], [8.382, 5.155, 8.649], [7.725, 2.337, 7.333], [1.13, 4.782, 3.934], [5.187, 7.179, 6.821], [3.435, 4.471, 7.744], [2.331, 5.319, 0.53], [3.127, 8.255, 0.87], [8.948, 3.44, 5.93], [6.686, 4.892, 9.075], [2.946, 7.247, 4.912], [1.916, 1.514, 3.787], [8.126, 5.307, 1.684], [9.355, 3.81, 9.324], [4.162, 3.06, 6.797], [0.685, 3.626, 6.63], [6.261, 8.376, 6.16], [1.949, 2.649, 9.453], [8.636, 1.102, 0.373], [4.059, 3.424, 3.414], [3.571, 4.821, 6.073], [0.066, 2.202, 5.224], [3.102, 2.228, 2.557], [3.47, 2.743, 8.398], [8.386, 1.71, 5.854], [9.336, 5.384, 0.293], [6.105, 8.429, 4.374], [5.834, 6.846, 5.162], [0.958, 7.37, 8.67], [3.214, 8.639, 3.769], [0.154, 6.225, 3.981], [4.832, 8.868, 7.042], [2.291, 2.347, 5.352], [6.549, 3.394, 0.152], [0.306, 0.973, 7.991], [4.204, 6.372, 5.622], [1.987, 4.19, 5.348], [3.641, 9.855, 6.29]], "H": [[3.733, 6.438, 2.645], [5.969, 0.98, 5.764], [7.538, 8.912, 1.788], [7.909, 0.192, 0.199], [5.743, 7.656, 1.166], [0.642, 8.526, 8.646], [7.686, 1.406, 4.945], [6.15, 0.803, 2.034], [5.159, 3.671, 3.06], [7.192, 3.064, 2.699], [6.784, 9.049, 8.793], [5.525, 5.37, 1.497], [7.511, 7.213, 0.041]], "Si": [[9.044, 6.668, 7.509], [5.791, 1.918, 7.224], [9.815, 0.887, 1.928], [8.21, 8.499, 3.019], [5.198, 5.866, 8.293], [0.428, 7.223, 2.203], [2.483, 4.399, 2.384], [4.868, 2.267, 9.788], [0.511, 8.992, 5.233], [5.311, 9.776, 8.678], [7.775, 8.734, 7.411]]}}, "structure_relaxed_by_dft": {"cubic_cell_side_angstrom": 9.865, "positions_angstrom": {"B": [[4.112, 0.25, 4.493], [0.817, 6.39, 0.388], [8.401, 6.383, 2.948], [5.145, 0.241, 1.966], [2.608, 8.918, 5.24], [0.56, 2.792, 8.286], [2.6, 0.075, 0.929], [2.904, 1.427, 6.984], [1.986, 1.615, 0.95], [2.49, 7.097, 7.931], [0.227, 2.221, 3.535], [2.347, 7.033, 9.718], [1.3, 1.912, 6.545], [5.364, 9.744, 5.643], [0.364, 9.141, 2.982], [2.139, 8.716, 2.346], [8.247, 4.568, 5.151], [7.693, 3.506, 8.628], [7.063, 5.638, 5.132], [9.625, 3.736, 4.272], [8.574, 0.735, 7.363], [8.81, 2.08, 8.689], [3.889, 1.258, 1.312], [1.84, 4.918, 6.814], [2.589, 4.176, 9.136], [7.304, 7.104, 4.125], [3.643, 1.872, 4.14], [1.09, 6.44, 7.003], [8.215, 2.702, 0.382], [8.611, 6.239, 4.804], [1.604, 6.217, 4.933], [3.448, 7.781, 6.666], [1.444, 2.432, 2.405], [9.836, 0.741, 6.209], [3.621, 3.484, 5.029], [4.897, 8.406, 1.517], [4.266, 9.624, 0.491], [9.179, 3.962, 1.31], [3.415, 5.77, 9.089], [7.455, 3.622, 1.69], [6.501, 4.932, 0.983], [1.689, 1.436, 8.259], [0.37, 3.739, 2.636], [1.798, 9.731, 3.775], [3.633, 7.643, 2.469], [4.892, 8.911, 3.255], [7.638, 6.01, 0.116], [0.142, 7.055, 5.593], [8.372, 5.142, 8.635], [7.67, 2.335, 7.318], [1.154, 4.805, 3.921], [5.229, 7.145, 6.834], [3.336, 4.495, 7.706], [2.332, 5.304, 0.534], [3.097, 8.278, 0.868], [8.804, 3.363, 6.074], [6.666, 4.849, 9.07], [2.953, 7.225, 4.952], [1.971, 1.525, 3.827], [8.107, 5.297, 1.658], [9.354, 3.811, 9.324], [4.066, 2.975, 6.739], [0.625, 3.568, 6.625], [6.265, 8.379, 6.164], [1.888, 2.702, 9.48], [8.884, 1.02, 0.213], [4.116, 3.437, 3.388], [3.628, 4.804, 6.077], [0.052, 2.245, 5.323], [3.131, 2.256, 2.535], [3.394, 2.767, 8.411], [8.381, 1.65, 5.863], [9.311, 5.373, 0.275], [6.081, 8.345, 4.357], [5.87, 6.793, 5.23], [0.94, 7.338, 8.627], [3.231, 8.671, 3.745], [0.197, 6.256, 3.95], [4.826, 8.84, 7.057], [2.508, 2.324, 5.413], [6.544, 3.361, 0.165], [0.121, 0.93, 8.529], [4.208, 6.382, 5.633], [1.982, 4.187, 5.281], [3.625, 9.803, 6.301]], "H": [[3.726, 6.463, 2.614], [6.003, 0.943, 5.806], [7.529, 9.101, 1.844], [8.052, 0.161, 0.184], [5.765, 7.678, 1.161], [0.673, 8.511, 8.557], [7.647, 1.307, 4.987], [6.244, 0.712, 1.877], [5.211, 3.723, 3.043], [7.184, 3.048, 2.695], [6.802, 9.079, 8.82], [5.511, 5.362, 1.474], [7.458, 7.187, 0.014]], "Si": [[9.022, 6.718, 7.545], [5.728, 1.926, 7.256], [0.006, 0.969, 1.934], [8.251, 8.449, 2.932], [5.187, 5.841, 8.304], [0.411, 7.229, 2.186], [2.473, 4.373, 2.386], [4.843, 2.292, 9.77], [0.506, 9.0, 5.219], [5.321, 9.771, 8.68], [7.773, 8.765, 7.387]]}}, "run_times": ["melt and quenches on learned NEPs in LAMMPS, and an anneal on PET-MAD-S 1.6, 6 runs (109 atoms): 6,621 to 6,951 s each on 4 vCPUs (AMD EPYC).", "r²SCAN+rVV10 relaxation in VASP, 6 runs (109 atoms): 477 to 826 s each on 16 vCPUs (AMD EPYC, Intel Xeon).", "r²SCAN response to a field in VASP, 4 runs (109 atoms): 401 to 5,090 s each on 16 vCPUs (AMD EPYC, Intel Xeon).", "r²SCAN+rVV10 force constants in VASP, 3 runs (109 atoms): 372 to 527 s each on 16 vCPUs (AMD EPYC, Intel Xeon).", "r²SCAN+rVV10 elastic constants in VASP, 6 runs (109 atoms): 557 to 1,533 s each on 16 vCPUs (AMD EPYC, Intel Xeon).", "HSE06 levels in VASP, 4 runs (109 atoms): 35 to 57 s each on 16 vCPUs (AMD EPYC, Intel Xeon).", "r²SCAN optical spectrum in VASP, 4 runs (109 atoms): 175 to 310 s each on 16 vCPUs (AMD EPYC, Intel Xeon).", "a step, with no result: 2,095 s on 16 vCPUs (Intel Xeon).", "r²SCAN+rVV10 force constants in VASP, with no result: 235 s on 16 vCPUs (Intel Xeon)."]}